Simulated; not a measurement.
{"formula": "Sm2O2Se", "space_group": "P-3m1", "property": "Bader charges", "method": {"name": "r²SCAN, with Bader's analysis of the density", "program": "our DFT code", "known_error": "In our tests on ten compounds of lanthanides with 4f in the core, our DFT code's charge on the lanthanide was 0.03 to 0.08 e higher than VASP's, and no other element's differed by more."}, "notes": ["A Bader charge is not an oxidation state: in a salt it's usually smaller, and in an alloy it also counts how the atoms share the space.", "Our own script averages the atoms' charges, and gives any maximum of the density on a bond between two like atoms of a non-metal or metalloid to those atoms.", "The remaining notes are on the crystal's structure and ground state.", "Sm is calculated as trivalent, with its 4f electrons held in the core, so their moment and levels are left out. Its PAW file is pslibrary's, regenerated with an added f projector that was set by agreement with VASP.", "The gap in r²SCAN is usually too narrow, but the 4f levels that are left out, above all Pr's and Tb's, can really lie inside a wide gap, and make the real one narrower still."], "caution": "The crystal's structure or ground state is in some doubt; see the notes after the results.", "values": {"mean_charges_e": {"Sm": 2.08, "O": -1.41, "Se": -1.34}, "mean_basin_volumes_Å3": {"Sm": 16.4, "O": 14.8, "Se": 30.8}}, "structure": {"cell": {"a": 3.935, "c": 6.943}, "sites": [["Sm", "2d", "1/3", "2/3", 0.2895], ["O", "2d", "1/3", "2/3", 0.6254], ["Se", "1a", 0, 0, 0]], "relaxed_in": "r²SCAN", "starting_structure": "a measured one from the Crystallography Open Database"}, "ground_state": {"method": "r²SCAN", "program": "our DFT code", "energy_above_hull_meV_per_atom": 0, "magnetic_order_without_4f_moments": "none"}, "notes_on_the_results": {"notes": ["The remaining notes are on the crystal's structure and ground state.", "Learned potentials relaxed some other structures of this formula and put them higher, and DFT didn't calculate them, so one may still be lower."]}, "run_times": {"this_property": ["Our DFT code, r²SCAN single point with Bader charges (5 atoms, 450 k-points): 9 s on 4 vCPUs (AMD EPYC)."]}}